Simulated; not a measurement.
{"material": "amorphous Si₈₇Ca₁₃ oxynitride with 14% N", "family": "silicate glasses and oxynitrides", "design": {"base": "Si", "second": "Ca", "second_percent": 13, "third": null, "third_percent": 0, "fourth": null, "fourth_percent": 0, "nitrogen": 14}, "nominal_atomic_percent": {"Ca": 4.73, "N": 8.9, "O": 54.7, "Si": 31.66}, "method": "One cell of this glass, which learned potentials quenched from the melt and DFT then relaxed. One cell's values scatter about the glass's. Springs kept the hot anions from pairing. So fast a quench leaves more disorder than a real glass has, and the composition may really crystallise or unmix. VASP then calculated the cells in r²SCAN+rVV10 at one k-point, without spin. A cell counts as relaxed if no force is over 0.15 eV/Å. A learned potential proposes how the ions follow a strain or a field, and directions in which it slides are pinned. That can leave one cell's modulus a fifth too high. The moduli are Voigt's averages, an upper bound. Neighbours are counted within 1.32 times the cation's usual distance to its three nearest anions, and their means are over the cations. The mean bond length averages each kind of bond's median. The formation energy is from the elements' crystals and molecules, whose runs had their own cutoff and k-meshes, with no correction. The electrons' responses are plain r²SCAN's. The spectrum is of independent electrons on a finer mesh, with the empty bands raised by HSE06's shift. Tauc's line is fitted where α is 30,000 to 200,000 per cm, and no gap is given where it ends well below the cells' lowest transitions. The index is at 633 nm, from ε∞ in a finite field, with that spectrum's dispersion.", "check_against_measurements": {"summary": "Against measurements on dense films and bulk glasses of oxides and oxynitrides, this method's mean error, and its root-mean-square error in a change, were: density 1% low and 5% (45 cases); Young's modulus 18% low and 21% (29 cases); index 1% high and 3% (34 cases); dielectric constant κ 3% low and 37% (76 cases); Tauc gap 13% low and 23% (31 cases, and 1 with no value). Over amorphous materials of all sorts, they were 1% high and 2% for 50 bond lengths, and 1% high and 13% for 53 coordination numbers. No formation energy or thermal conductivity was compared.", "properties": {"density": {"bar": "met", "least_change_taken_as_resolved": "12%"}, "Young's modulus": {"bar": "missed, with an error in a change of 21% (23% among films), against a bar of 11% and 64% for predicting no change", "least_change_taken_as_resolved": "26%"}, "refractive index": {"bar": "missed, with an error in a change of 4.1% among films, against a bar of 3.5% and 19% for predicting no change", "least_change_taken_as_resolved": "7%"}, "dielectric constant κ": {"bar": "missed, with an error in a change of 37% (45% among films), against a bar of 15% and 90% for predicting no change", "least_change_taken_as_resolved": "45%"}, "Tauc gap": {"bar": "missed, with an error in a change of 23%, against a bar of 9% and 39% for predicting no change", "least_change_taken_as_resolved": "26%"}, "mean bond length": {"bar": "missed, with an error in a change of 2.7% among films, against a bar of 2% and 22% for predicting no change", "least_change_taken_as_resolved": "4%"}, "mean coordination number": {"bar": "missed, with an error in a change of 13% (15% among films), against a bar of 10% and 69% for predicting no change", "least_change_taken_as_resolved": "17%"}}}, "atoms_in_the_cell": {"Ca": 5, "N": 10, "O": 56, "Si": 33}, "density_g_per_cm3": 2.39, "youngs_modulus_gpa": 91.233, "mean_coordination": 4.184, "mean_bond_length_angstrom": 1.78, "formation_energy_ev_per_atom": -2.697, "static_dielectric_constant": 5.4, "refractive_index": 1.559, "tauc_gap_ev": 6.352, "bulk_modulus_gpa": 53.977, "shear_modulus_gpa": 37.443, "electronic_dielectric_constant": 2.396, "hse06_gap_between_levels_at_gamma_ev": 4.852, "failures": [], "structure_from_the_learned_potential": {"cubic_cell_side_angstrom": 11.487, "positions_angstrom": {"Ca": [[9.857, 8.189, 2.966], [7.779, 10.214, 6.581], [7.966, 11.416, 0.429], [10.831, 8.682, 7.041], [10.622, 5.158, 9.646]], "N": [[2.857, 10.208, 6.558], [0.138, 1.896, 2.395], [4.528, 8.246, 2.387], [7.003, 5.039, 4.968], [2.42, 8.297, 4.574], [4.788, 6.674, 4.239], [0.396, 10.919, 7.75], [8.309, 3.894, 2.585], [4.396, 3.997, 4.517], [9.608, 5.367, 0.494]], "O": [[4.681, 10.924, 2.351], [3.738, 5.711, 1.783], [0.32, 7.292, 3.169], [10.618, 10.874, 3.108], [0.877, 1.912, 11.361], [2.193, 5.646, 4.49], [3.577, 9.995, 0.294], [2.615, 1.0, 1.707], [0.261, 4.493, 7.431], [10.836, 8.627, 9.787], [0.84, 6.301, 9.795], [10.856, 2.576, 4.894], [5.332, 4.15, 8.936], [4.834, 9.361, 4.988], [7.504, 4.894, 10.266], [2.108, 3.616, 1.308], [4.604, 3.235, 1.89], [2.459, 10.926, 3.842], [6.477, 2.311, 3.431], [2.75, 10.479, 9.292], [8.904, 1.265, 2.695], [7.234, 1.867, 0.86], [7.304, 7.102, 0.399], [8.375, 9.293, 1.708], [4.052, 1.486, 3.846], [4.816, 5.69, 6.663], [2.57, 3.979, 8.886], [10.744, 0.878, 9.674], [9.583, 0.308, 5.378], [8.935, 6.921, 9.93], [6.36, 6.557, 8.514], [8.853, 9.09, 8.119], [1.811, 8.465, 10.784], [3.917, 4.426, 11.056], [10.3, 0.342, 0.666], [10.285, 6.589, 7.803], [10.962, 4.44, 2.888], [9.493, 9.297, 5.034], [8.871, 6.157, 3.072], [4.592, 8.27, 7.4], [9.632, 4.975, 5.854], [8.371, 2.719, 5.774], [1.104, 2.086, 8.084], [2.471, 3.662, 6.334], [0.265, 6.721, 5.726], [6.103, 9.541, 0.525], [1.388, 8.512, 8.204], [0.422, 10.091, 5.192], [3.825, 6.271, 9.02], [6.302, 5.745, 2.38], [1.047, 10.855, 11.244], [1.695, 3.237, 3.931], [7.657, 4.433, 7.624], [8.279, 9.301, 10.65], [10.182, 1.708, 7.369], [5.731, 10.63, 7.059]], "Si": [[5.278, 5.348, 5.158], [7.673, 2.355, 2.294], [6.725, 4.991, 8.841], [8.147, 4.324, 6.077], [4.7, 9.612, 1.385], [0.025, 0.577, 11.036], [1.843, 10.131, 7.959], [4.867, 6.784, 7.883], [10.379, 0.764, 2.258], [10.422, 10.556, 4.694], [4.928, 2.773, 3.424], [11.417, 0.945, 8.155], [3.595, 4.243, 1.121], [1.602, 3.557, 7.673], [3.446, 0.32, 2.928], [4.538, 9.717, 6.593], [2.057, 9.919, 5.048], [10.879, 5.691, 6.661], [7.523, 5.216, 3.324], [0.833, 7.854, 9.651], [9.611, 4.927, 2.093], [9.752, 1.882, 5.836], [1.262, 6.983, 4.383], [9.224, 8.483, 9.547], [8.311, 6.023, 11.153], [3.877, 4.701, 9.478], [1.508, 2.12, 1.346], [4.086, 8.208, 4.126], [2.688, 4.156, 4.822], [2.334, 9.973, 10.781], [4.89, 6.55, 2.537], [0.124, 3.121, 3.572], [7.52, 8.695, 0.519]]}}, "structure_relaxed_by_dft": {"cubic_cell_side_angstrom": 11.454, "positions_angstrom": {"Ca": [[9.9, 8.198, 2.859], [7.723, 10.16, 6.46], [7.901, 0.007, 0.174], [10.788, 8.653, 6.99], [10.565, 5.141, 9.621]], "N": [[2.845, 10.197, 6.544], [0.128, 1.885, 2.378], [4.549, 8.241, 2.384], [6.994, 5.052, 4.967], [2.435, 8.265, 4.574], [4.798, 6.662, 4.226], [0.368, 10.891, 7.687], [8.302, 3.908, 2.591], [4.395, 3.981, 4.537], [9.599, 5.396, 0.507]], "O": [[4.684, 10.913, 2.343], [3.724, 5.698, 1.787], [0.361, 7.242, 3.14], [10.6, 10.823, 3.082], [0.852, 1.867, 11.305], [2.202, 5.613, 4.547], [3.531, 9.97, 0.314], [2.611, 0.998, 1.689], [0.274, 4.479, 7.401], [10.798, 8.601, 9.723], [0.833, 6.257, 9.73], [10.861, 2.563, 4.908], [5.331, 4.132, 8.911], [4.845, 9.338, 4.999], [7.492, 4.879, 10.255], [2.084, 3.606, 1.269], [4.582, 3.217, 1.911], [2.45, 10.877, 3.812], [6.47, 2.316, 3.461], [2.691, 10.47, 9.286], [8.901, 1.297, 2.803], [7.261, 1.861, 0.899], [7.277, 7.116, 0.392], [8.368, 9.327, 1.673], [4.037, 1.473, 3.862], [4.789, 5.691, 6.658], [2.578, 3.958, 8.868], [10.646, 0.81, 9.648], [9.58, 0.292, 5.363], [8.903, 6.903, 9.89], [6.357, 6.545, 8.497], [8.811, 9.062, 8.04], [1.794, 8.412, 10.747], [3.938, 4.394, 11.039], [10.202, 0.358, 0.668], [10.257, 6.574, 7.785], [10.953, 4.435, 2.901], [9.454, 9.246, 4.98], [8.867, 6.181, 3.071], [4.562, 8.264, 7.417], [9.617, 4.959, 5.833], [8.346, 2.71, 5.734], [1.057, 2.078, 8.141], [2.455, 3.564, 6.33], [0.263, 6.72, 5.707], [6.076, 9.543, 0.49], [1.381, 8.485, 8.158], [0.42, 10.017, 5.17], [3.828, 6.257, 9.034], [6.295, 5.734, 2.363], [0.976, 10.771, 11.253], [1.715, 3.216, 3.903], [7.662, 4.413, 7.615], [8.252, 9.289, 10.575], [10.121, 1.714, 7.361], [5.717, 10.611, 7.079]], "Si": [[5.267, 5.341, 5.158], [7.679, 2.355, 2.342], [6.724, 4.977, 8.824], [8.133, 4.312, 6.057], [4.689, 9.603, 1.374], [11.428, 0.539, 11.014], [1.815, 10.114, 7.933], [4.853, 6.778, 7.883], [10.322, 0.76, 2.263], [10.398, 10.504, 4.667], [4.92, 2.76, 3.445], [11.343, 0.93, 8.14], [3.582, 4.226, 1.13], [1.591, 3.521, 7.676], [3.437, 0.325, 2.918], [4.521, 9.705, 6.601], [2.056, 9.885, 5.033], [10.858, 5.678, 6.64], [7.517, 5.232, 3.321], [0.827, 7.812, 9.596], [9.608, 4.936, 2.105], [9.724, 1.87, 5.815], [1.283, 6.953, 4.379], [9.185, 8.456, 9.475], [8.289, 6.025, 11.137], [3.878, 4.678, 9.466], [1.488, 2.104, 1.322], [4.099, 8.191, 4.124], [2.692, 4.112, 4.837], [2.289, 9.931, 10.771], [4.887, 6.543, 2.524], [0.138, 3.101, 3.566], [7.503, 8.712, 0.5]]}}, "run_times": ["melt and quench on the learned potential PET-MAD-S 1.6 (with VASP's single points, to correct its pressure), 6 runs (96 to 104 atoms): 3,801 to 4,262 s each on 4 vCPUs (Intel Xeon).", "r²SCAN+rVV10 relaxation in VASP, 6 runs (96 to 104 atoms): 430 to 1,670 s each on 16 vCPUs (AMD EPYC, Intel Xeon).", "r²SCAN response to a field in VASP, 4 runs (96 to 104 atoms): 866 to 1,873 s each on 16 vCPUs (AMD EPYC, Intel Xeon).", "r²SCAN+rVV10 force constants in VASP, 4 runs (96 to 104 atoms): 708 to 767 s each on 16 vCPUs (AMD EPYC).", "r²SCAN+rVV10 elastic constants in VASP, with no result: 693 s on 16 vCPUs (Intel Xeon).", "HSE06 levels in VASP, 4 runs (96 to 104 atoms): 164 to 200 s each on 16 vCPUs (AMD EPYC, Intel Xeon).", "r²SCAN optical spectrum in VASP, 4 runs (96 to 104 atoms): 373 to 726 s each on 16 vCPUs (AMD EPYC, Intel Xeon).", "r²SCAN response to a field in VASP (again, by damped steps, as the Born charges had missed their sum rule), 2 runs (96 to 102 atoms): 1,322 to 2,069 s each on 16 vCPUs (AMD EPYC, Intel Xeon).", "r²SCAN+rVV10 elastic constants in VASP, 5 runs (96 to 104 atoms): 736 to 1,494 s each on 16 vCPUs (AMD EPYC, Intel Xeon)."]}